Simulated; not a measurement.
{"formula": "W3Cr2", "space_group": "P4/mmm", "property": "electric field gradients and quadrupole couplings", "method": {"name": "r²SCAN", "program": "dft", "known_error": "In our tests on 74 crystals, none a known magnet or with a U, 83 quadrupole couplings lay typically 10% from the measured ones, but small ones can be far off, and in four salts with nearly degenerate d orbitals Fe's Mössbauer splittings were mostly 1.6 to 3 times too large."}, "notes": ["The gradients are for atoms at rest. Vzz is the tensor's principal value of largest size. A coupling is the size of eQVzz/h, for the isotope's tabulated quadrupole moment Q (Stone, IAEA, INDC(NDS)-0833, 2021). A site's number counts its element's sites in the structure's order.", "Spin–orbit coupling is left out, which can move the gradients at and beside W. In our tests it moved some heavy elements' by next to nothing, and Bi's in Bi₂Se₃ by over half.", "We haven't compared a gradient at W1, W2, W3 and W4 with measurement, so the known error doesn't cover it.", "The gradients are those of the magnetic state, whose order, uneven filling of the orbitals or slight distortion can give a site a gradient or an asymmetry that the structure's symmetry forbids. Where it makes a site's atoms differ, the largest is given. An NQR line leaves out the hyperfine field of that order, which would split it.", "The remaining notes are on the crystal's structure and ground state.", "r²SCAN puts the magnetic metals Cr, Fe and Co too low in energy beside many of their compounds, so one that has been made can seem unstable, most of all where that element is among its competing phases."], "caution": "The crystal's structure or ground state is in some doubt; see the notes after the results.", "structure": {"cell": {"a": 3.047, "c": 15.237}, "sites": [["W", "1a", 0, 0, 0], ["W", "1d", 0.5, 0.5, 0.5], ["W", "2g", 0, 0, 0.1961], ["W", "2g", 0, 0, 0.3927], ["Cr", "2h", 0.5, 0.5, 0.0982], ["Cr", "2h", 0.5, 0.5, 0.2947]], "relaxed_in": "r²SCAN", "starting_structure": "a calculated one from the Alexandria database"}, "values": {"sites": {"W1": {"Vzz_1e21_V_per_m2": -1.86, "asymmetry": 0.0}, "W2": {"Vzz_1e21_V_per_m2": 6.6, "asymmetry": 0.0}, "W3": {"Vzz_1e21_V_per_m2": -2.57, "asymmetry": 0.0}, "W4": {"Vzz_1e21_V_per_m2": 3.98, "asymmetry": 0.0}, "Cr1": {"Vzz_1e21_V_per_m2": -0.61, "asymmetry": 0.0, "Vzz_axis": "along c", "isotope": "53Cr", "quadrupole_coupling_size_MHz": 2.21, "highest_NQR_line_MHz": 1.1}, "Cr2": {"Vzz_1e21_V_per_m2": -0.33, "asymmetry": 0.0, "Vzz_axis": "along c", "isotope": "53Cr", "quadrupole_coupling_size_MHz": 1.2, "highest_NQR_line_MHz": 0.6}}}, "ground_state": {"method": "r²SCAN", "program": "dft", "energy_above_hull_meV_per_atom": 143, "magnetic_order": "ferromagnetic", "kind_of_order_is_decided_in_this_method": false}, "notes_on_the_results": {"notes": ["By Löwdin's projections, Cr1's d orbitals hold 5.25 electrons, and dxy + dx²−y² − (dxz + dyz)/2 − dz² is −0.02, with z along the axis of Vzz; Cr2's d orbitals hold 5.25 electrons, and dxy + dx²−y² − (dxz + dyz)/2 − dz² is −0.01, with z along the axis of Vzz. These counts move charge from anions to cations, so they compare only between sites with like neighbours, and to about 0.03 electron. A positive imbalance makes Vzz more positive, but uneven p orbitals, which aren't counted, often outweigh it.", "At W1, W2, W3 and W4, a coarser mesh of k-points may change the gradient by up to a quarter, or by 0.04 × 10²¹ V/m² where it is small.", "The remaining notes are on the crystal's structure and ground state.", "The magnetic order is undecided, since the lowest states are too close to rank with confidence. DFT often gives a metal weak moments that the real one lacks, so this one's may not be real."]}, "run_times": {"this_property": ["r²SCAN single point with electric field gradients, 2 runs (10 atoms, spin-polarised): 60 s (1,350 k-points) and 86 s (2,888 k-points) on 16 vCPUs (AMD EPYC).", "r²SCAN single point (10 atoms, 676 k-points, spin-polarised): 37 s on 16 vCPUs (Intel Xeon).", "Together these used 49 vCPU-minutes."]}}